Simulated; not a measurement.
{"property": "charge levels of a point defect", "host": "rutile TiO₂", "formula": "TiO2", "space_group": "P4_2/mnm", "defect": "Nb on a site of Ti", "symbol": "Nb_Ti", "method": "The defects' values and the gaps are calculated by DFT, and not measured. The main ones are the hybrid HSE06's, with r²SCAN's beside them where those were obtained. The program is the DFT code, a plane-wave PAW code, at 420 eV, with one mean-value k-point in each supercell. In every functional the cell is held at r²SCAN's lattice, and the host's sites and the distances between them are r²SCAN's. At each charge r²SCAN relaxed many starts in the small cell (sites, bonds made or broken, spins and random moves), and the best of those in the main cell. HSE06 then relaxed the best few at the charges that might be stable, with further starts where a carrier might settle on one atom. Charged cells have Kumagai and Oba's correction (Phys. Rev. B 89, 195205), by our own code, with the static permittivity. Band edges are the perfect crystal's in the same functional, a hybrid's from a coarse mesh plus r²SCAN's change to a fine one, and they aren't shifted to the measured gap. As a check of the size, r²SCAN's lowest structures were relaxed again in the large cell. There is no spin–orbit coupling, dispersion term or vibrational energy. Each run's spin is collinear and fixed. Open shells with no net spin were tried only on dangling bonds in a covalent crystal, or where some moments had turned over by themselves. Holes on separate anions were mostly tried only with parallel spins, so their net spin is undecided.", "known_error": "Against 60 measured levels of pairs, most of them in Si and none a deep one in an oxide, this method's HSE06 missed by 0.09 eV on average and by at most 0.42, so close levels or spins may be in the wrong order, and 14 of the 60 came out metastable or at or beyond a band's edge. Against 18 measured binding energies HSE06 missed by 0.21 eV on average and by at most 0.74, nearly always binding too strongly. Other functionals' values weren't checked against measurements. Levels in wide-gap oxides and nitrides are probably less sure, since they move with the share of exact exchange. The large cell moved about 95% of r²SCAN's levels and bindings by 0.09 eV or less, though it tends to move a layered host's further. Searching 61 defects again, with three times the random moves, found a lower state in HSE06 for 5 of them, by 0.2 to 0.5 eV, and at 7 of 183 stable charges.", "definitions": "Each charge has the lowest sites, shape and spin that were found for it, so a level may join states on unlike sites. Levels are thermodynamic. Stable charges, structures and unlabelled values are HSE06's. A level at or just beyond an edge is of a localised state, and may lie inside the real gap, above all where HSE06's is too narrow. Another functional's values are for the same charges, from its own valence band, and may lie outside its own gap. They're left out where no such state was obtained in it, or its lowest isn't counted. A state isn't counted if a carrier has over 30% of its weight spread on the far half of the atoms, so shallow, hydrogen-like levels are missing, and such a donor or acceptor shows as charged across the gap. Nor is one in which the host breaks down at an extreme charge, by joining its anions with more holes than the parts bring or by further atoms leaving their sites, though most that have a milder charge's shape do count, as do most pairs with v_O at +2. Such states weren't searched in full. A state's energy is its cell's less the perfect cell's, with its electrons exchanged at the valence band's top and no reservoir for its atoms. Its nearest atoms are in Å from its middle. An atom's moment is the spin in its share of the cell, which can be a neighbour's dangling bond's. A small v is a vacancy.", "notes_with_values_in_HSE06_unless_they_name_another_method": ["Some of these results are doubtful; see the notes after them."], "band_gap_eV": {"HSE06": 3.38, "r2SCAN": 2.22}, "stable_charges_in_HSE06": [1, 0], "charge_transition_levels": [{"transition": "(+1/0)", "above_valence_band_eV": {"HSE06": 3.16}, "below_conduction_band_in_HSE06_eV": 0.22}], "states": [{"method": "HSE06", "charge": 1, "stable_for_fermi_levels_eV": [0.0, 3.16], "net_spin_μB": 0, "structure": "One Nb lies on a 6-fold site of Ti, with 6 O at 1.95 to 2.00 Å.", "energy_eV": {"HSE06": -2056.815}, "of_which_Kumagai_Oba_correction_eV": 0.053, "nearest_atoms": ["Nb 0.00 0.00 0.00", "O -0.89 0.90 -1.49", "O -0.89 0.90 1.50", "O 0.92 -0.90 -1.48", "O 0.92 -0.90 1.50", "O -1.40 -1.41 0.01", "O 1.42 1.41 0.00"]}, {"method": "HSE06", "charge": 0, "stable_for_fermi_levels_eV": [3.16, 3.38], "net_spin_μB": 1, "structure": "One Nb lies on a 6-fold site of Ti, with 6 O at 1.91 to 2.05 Å. Its largest moments, in μB, are 0.76 on Ti.", "energy_eV": {"HSE06": -2053.651}, "of_which_Kumagai_Oba_correction_eV": 0, "nearest_atoms": ["Nb 0.00 0.00 0.00", "O -0.90 0.98 -1.37", "O 0.99 -0.90 -1.37", "O -1.37 -1.38 0.05", "O -0.86 0.94 1.56", "O 0.95 -0.86 1.56", "O 1.45 1.45 0.05", "Ti 0.04 0.04 -2.93"]}], "search": {"charges_tried": [-1, 0, 1, 2, 3], "r2SCAN_relaxations_in_the_small_cell": 150, "r2SCAN_relaxations_in_the_main_cell": 8, "HSE06_relaxations": 9}, "host_crystal": {"lattice": "relaxed in r²SCAN", "primitive_cell_Å": ["0.0000 0.0000 2.9535", "4.5969 0.0000 0.0000", "0.0000 4.5969 0.0000"], "atoms_Å": ["Ti 0.0000 0.0000 0.0000", "Ti 2.2985 2.2985 1.4767", "O 1.4004 1.4004 0.0000", "O 3.1965 3.1965 0.0000", "O 0.8980 3.6989 1.4767", "O 3.6989 0.8980 1.4767"], "static_permittivity_in_r2SCAN_xx_yy_zz": ["taken as 300, since a polar vibration is very soft", "taken as 300, since a polar vibration is very soft", "taken as 300, since a polar vibration is very soft"], "supercells": {"small": {"atoms": 78, "nearest_image_Å": 9.7}, "main": {"atoms": 144, "nearest_image_Å": 12.8, "matrix": [[3, 0, 2], [-3, 2, 0], [-3, 0, 2]], "k_point": [0.23, -0.23, 0.25]}, "large": {"atoms": 324, "nearest_image_Å": 16.4}}}, "notes_on_the_results": {"notes_with_values_in_HSE06_unless_they_name_another_method": ["This host has a very soft polar vibration, so its defects' energies depend more than most on the cell and the lattice.", "In HSE06 the host traps a hole by itself, 0.20 eV from the band's edge, so a further one that a defect holds no more than 0.05 eV deeper isn't counted.", "In HSE06 the host traps an electron by itself, 0.10 eV from the band's edge, so a further one that a defect holds no more than 0.05 eV deeper isn't counted."]}, "run_times": ["search of many r²SCAN relaxations, four at a time, in the small cell, 5 runs (78 atoms): 315 to 735 s each on 16 vCPUs (AMD EPYC).", "r²SCAN relaxation, in the main cell, 9 runs: 44 to 167 s each on 8 vCPUs (AMD EPYC).", "HSE06 band edges, in the primitive cell (6 atoms): 9 s on 32 vCPUs (AMD EPYC).", "r²SCAN band edges, in the primitive cell, 2 runs (6 atoms): 6 to 11 s each on 32 vCPUs (AMD EPYC).", "HSE06 relaxation, in the main cell, 10 runs: 6 to 30 s each on one H100.", "r²SCAN relaxation, in the large cell: 66 s on 32 vCPUs (AMD EPYC).", "r²SCAN relaxation, in the large cell: 6 s on one H100."]}